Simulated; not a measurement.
{"title": "On chlorinated monoclinic HfO₂(-111), with 9.2 Cl per nm², one Hf atom takes 4 Br in exchange for the surface's halide", "sort": "ligand exchange", "process": "A model of a step in thermal atomic layer etching. Materials and reagents are varied systematically, so this pair needn't be a known or workable etch.", "surface": "chlorinated monoclinic HfO₂(-111), with 9.2 Cl per nm². The reacting atom is one of the top Hf atoms, chosen for its bonds to Cl. As prepared it has 4 O and 3 Cl as neighbours, of which no Cl is terminal. But the starting surface here is a rebuilt form that a search found, 0.76 eV below the prepared one in r²SCAN+rVV10, in which the Hf atom has already come out onto the surface, 3.2 Å from its site, and has 5 Cl and 1 O as neighbours. Some O and Cl have also changed sites.", "notation": "Each energy is that of its equation's right side less the left, so it's negative where energy is released. What isn't in square brackets is a gas.", "series": [{"series": "On surfaces of HfO₂ that end in a halide, a metal atom takes 4 Br in exchange for the surface's halide", "what_changes": "the face or the site", "here": "chlorinated monoclinic HfO₂(-111), with 9.2 Cl per nm²"}, {"series": "On chlorinated monoclinic HfO₂(-111), with 9.2 Cl per nm², one Hf atom takes 4 of an anionic ligand in exchange for the surface's halide", "what_changes": "the ligand", "here": "Br"}, {"series": "On chlorinated monoclinic HfO₂(-111), with 9.2 Cl per nm², one Hf atom takes one Br after another", "what_changes": "their number", "here": 4}, {"series": "On chlorides, heavier halides and chlorinated surfaces, a metal atom takes as many Br as its valence", "what_changes": "the surface", "here": "chlorinated monoclinic HfO₂(-111), with 9.2 Cl per nm²"}], "method": {"slab": "The slab was cut from the bulk crystal, with 3 trilayers, of which the lowest is held. Some of the top layer's O were each exchanged for two Cl, at places that were sought with the learned potential PET-MAD and ranked in r²SCAN+rVV10. Its back has the same ending, which is held too. For this record DFT relaxed all but the 42 held atoms of the slab's 120 (Hf₃₆O₆₀Cl₂₄), in a periodic cell of 11.87 by 12.09 Å at 114° (1.31 nm²) that is 30 Å high.", "dft": "Plane-wave PAW DFT in our DFT code, with a cutoff of 570 eV (around which the plane waves fade out), the Γ point alone, Gaussian smearing of 0.02 eV and a dipole correction. Each gas is one molecule in a box, at the same cutoff. Structures were converged on r²SCAN+rVV10's own forces, to 0.03 eV/Å unless a doubt says otherwise, by our optimiser, in which a learned potential only chooses the next point. Each energy is then a single point with a search for lower electronic states, magnetic ones included. The values in HSE06-D3(BJ), rev-vdW-DF2, RPBE and ωB97M-V are such single points on r²SCAN+rVV10's structures, and not those methods' own minima or saddles. RPBE has no dispersion term, so can put a state that dispersion binds, as it does a large adsorbed molecule, far too high.", "search": "Each changed surface was searched with the potential PET-MAD-S 1.6, learned from r²SCAN without spin, with D3(BJ) added, in 288 to 528 relaxations from random starts, short hot dynamics, ligands placed anew and hops of anions. Only forms in which every ligand is whole and bonded to the reacting atom, and no other metal atom has moved by over 1.6 Å, were counted. Those counts include a deeper search, from new starts and with more moves of anions, for the starting surface, the surface with 3 Br on its Hf atom and 3 Cl fewer, the surface with 4 Br on its Hf atom and 4 Cl fewer and the surface without its Hf atom and 4 Cl. The prepared surface stays the start unless DFT puts another form over 0.1 eV lower. The vacancy was also searched without the limit on moves, which gained 0.1 eV at most. More starts were then made from these states' forms and their relatives' (with other ligands, or more or fewer, on this slab or a like one), and most were first relaxed and ranked with a second learned potential. Such a start led DFT to the given form of [the starting surface], [the surface with 3 Br on its Hf atom and 3 Cl fewer] and [the surface with 4 Br on its Hf atom and 4 Cl fewer]. This record's counts and times leave out that ranking, and the starts that weren't kept. Molecules' shapes and spins were searched with the learned potential OrbMol-v2. DFT relaxed the lowest one or few of each, and its own lowest is given. A lower form may exist."}, "known_errors": ["This sort missed our check against the temperatures at which chlorosilanes and TiCl₄ begin to etch fluoride powders, which tests only an order. Over 17 cases, the energy of an atom's whole removal from one flat face in r²SCAN+rVV10 put 28 of 38 like pairs (74%) in the measured order, where the mark was 75% and chance gives 50%. Those cases rest on seven slabs, and no other ligand or sort of surface was tested.", "A search with twice the effort and another seed led DFT to a form of one of the changed surfaces over 0.1 eV lower in 11 of 46 repeated cases (by up to 1.33 eV). Those repeats were made without any deeper search. On halides, slabs with 1.5 to 2.1 times the atoms changed 12 cases' energies by 0.076 eV on average (2.1% of their mean size), and by at most 0.22. VASP, on the same structures and where it found the same total moments, changed 26 cases' energies by 0.035 eV on average (1.3% of their mean size), and by at most 0.18. A finer k-mesh changed 24 cases' energies by 0.007 eV on average (0.2% of their mean size), and by at most 0.08.", "With two or more ligands on the atom, one search alone can miss a far lower form. ", "Molecules and crystals passed our check of the changes between like cases, against measured or tabulated enthalpies, which include the vibrations that these energies lack. r²SCAN+rVV10's mean errors, with their shares of the enthalpies' mean size, were 0.17 eV (5%) for 19 sublimations of halides, 0.10 eV (9%) for 13 gaseous dimers and adducts, 0.31 eV (33%) for 9 gas reactions that each exchange two to four F for Cl (half of it from InF₃ alone) and 0.33 eV (35%) for 4 reactions that form gaseous acetylacetonates. In the first two groups its values mostly lie above the enthalpies. On r²SCAN+rVV10's structures the four shares were 4, 8, 50 and 52% in HSE06-D3(BJ); 11, 10, 39 and 46% in rev-vdW-DF2; 43, 42, 41 and 53% in RPBE; 4, 5, 35 and 24% in ωB97M-V.", "Energies are electronic ones, extrapolated to no smearing, with no zero-point, thermal or entropy terms and no spin–orbit coupling. They hold for this slab and coverage, and the slab's size wasn't varied for this case.", "These are differences between minima. No barrier was calculated, nor any decomposition of the ligands, and each gas is the one written molecule, though some would condense or form larger ones."], "doubts": ["Its Cl are crowded, as close as about 3 Å, so taking one off also releases strain."], "values": [{"quantity": "energy to take up the last ligand from its acid", "definition": "[the surface with 3 Br on its Hf atom and 3 Cl fewer] + HBr → [the surface with 4 Br on its Hf atom and 4 Cl fewer] + HCl", "eV": {"r²SCAN+rVV10": 0.04, "HSE06-D3(BJ)": -0.03, "rev-vdW-DF2": 0.07, "RPBE": 0.11, "ωB97M-V": 0.03}, "agreement": "The 4 methods with dispersion lie on both sides of zero, and span 0.10 eV. RPBE, without dispersion, has the same sign as r²SCAN+rVV10."}, {"quantity": "energy for the atom to leave with its ligands", "definition": "[the surface with 4 Br on its Hf atom and 4 Cl fewer] → [the surface without its Hf atom and 4 Cl] + HfBr₄", "eV": {"r²SCAN+rVV10": 2.18, "HSE06-D3(BJ)": 2.6, "rev-vdW-DF2": 1.75, "ωB97M-V": 2.47}}, {"quantity": "energy for the atom to leave as its plain halide", "definition": "[the starting surface] → [the surface without its Hf atom and 4 Cl] + HfCl₄", "eV": {"r²SCAN+rVV10": 2.27, "HSE06-D3(BJ)": 2.53, "rev-vdW-DF2": 1.85, "RPBE": 0.02, "ωB97M-V": 2.51}, "agreement": "The 4 methods with dispersion agree on the sign, and span 0.68 eV, or 30% of r²SCAN+rVV10's value."}, {"quantity": "energy of the whole removal from this site", "definition": "[the starting surface] + 4 HBr → [the surface without its Hf atom and 4 Cl] + HfBr₄ + 4 HCl", "eV": {"r²SCAN+rVV10": 2.27, "HSE06-D3(BJ)": 2.44, "rev-vdW-DF2": 1.88, "RPBE": 0.05, "ωB97M-V": 2.53}, "agreement": "The 4 methods with dispersion agree on the sign, and span 0.65 eV, or 29% of r²SCAN+rVV10's value. RPBE, without dispersion, has the same sign as r²SCAN+rVV10."}], "notes": ["Around the vacancy, 1 of the surface's own O has changed site. That state's energy includes this, on which the methods can differ much."], "states": {"about": "All of these are r²SCAN+rVV10's, unless a key names another method. An atom's number is its place in the cell, and a bonded neighbour is any atom within about 1.3 times the sum of the covalent radii. A slab's gap and edges are those of the whole thin slab at its k-points, surface states and underside included, so they aren't the material's own. Where a molecule has no bound empty level, its LUMO is a state of its box. The dipole is the whole cell's, and is positive where its positive end is on top. Numbers differ from state to state. Positions are those of the reacting atom, its ligands and their bonded neighbours, or of the atoms around a vacancy, with the vacuum along +z.", "each": [{"state": "the starting surface", "formula": "Hf₃₆O₆₀Cl₂₄", "other_starts_relaxed_by_dft_lie_higher_by_eV": [0.72, 0.72, 0.75, 0.76], "bonded_neighbours_Å": {"Hf107": "O104 2.06, Cl109 2.29, Cl110 2.34, Cl120 2.50, Cl114 2.52, Cl116 2.86"}, "bonds_that_tie_it_to_the_surface_Å": {"Hf107": [2.06, 2.5, 2.52, 2.86]}, "bader_charges_e": {"Hf107": 2.5}, "gap_eV": {"r²SCAN+rVV10": 3.55, "HSE06-D3(BJ)": 4.51}, "band_edges_from_the_vacuum_eV": {"r²SCAN+rVV10": {"highest_filled": -7.9, "lowest_empty": -4.36}, "HSE06-D3(BJ)": {"highest_filled": -8.5, "lowest_empty": -4.0}}, "dipole_e_Å": -0.1, "positions_Å": "O104 6.71 9.08 15.71; Hf107 6.29 8.54 17.65; Cl109 7.94 8.76 19.23; Cl110 4.61 7.65 19.00; Cl114 7.03 6.25 16.92; Cl116 3.93 8.69 16.04; Cl120 5.54 10.93 17.63"}, {"state": "the surface with 3 Br on its Hf atom and 3 Cl fewer", "formula": "Hf₃₆O₆₀Br₃Cl₂₁", "other_starts_relaxed_by_dft_lie_higher_by_eV": [0.72, 0.74, 0.74, 1.15], "bonded_neighbours_Å": {"Hf107": "O104 2.06, Br120 2.44, Br119 2.49, Br118 2.64, Cl112 2.52, Cl114 2.86"}, "bonds_that_tie_it_to_the_surface_Å": {"Hf107": [2.06, 2.52, 2.86]}, "ligands'_bonds_to_metal_atoms_Å": ["Br: Br118–Hf101 2.87, Br118–Hf107 2.64", "Br: Br119–Hf107 2.49", "Br: Br120–Hf107 2.44"], "rise_from_its_starting_place_Å": 0.03, "bader_charges_e": {"Hf107": 2.4, "Br118": -0.61, "Br119": -0.56, "Br120": -0.51, "sum over the ligands": -1.69}, "gap_eV": {"r²SCAN+rVV10": 3.29, "HSE06-D3(BJ)": 4.16}, "dipole_e_Å": -0.08}, {"state": "the surface with 4 Br on its Hf atom and 4 Cl fewer", "formula": "Hf₃₆O₆₀Br₄Cl₂₀", "other_starts_relaxed_by_dft_lie_higher_by_eV": [0.65, 0.74, 0.76, 2.98, 3.03, 3.12, 3.14], "bonded_neighbours_Å": {"Hf107": "O104 2.07, Br119 2.45, Br118 2.50, Br117 2.63, Br120 2.65, Cl113 2.86"}, "bonds_that_tie_it_to_the_surface_Å": {"Hf107": [2.07, 2.86]}, "ligands'_bonds_to_metal_atoms_Å": ["Br: Br117–Hf101 2.86, Br117–Hf107 2.63", "Br: Br118–Hf107 2.50", "Br: Br119–Hf107 2.45", "Br: Br120–Hf89 2.78, Br120–Hf107 2.65"], "rise_from_its_starting_place_Å": 0.09, "bader_charges_e": {"Hf107": 2.37, "Br117": -0.61, "Br118": -0.57, "Br119": -0.52, "Br120": -0.62, "sum over the ligands": -2.31}, "gap_eV": {"r²SCAN+rVV10": 3.28, "HSE06-D3(BJ)": 4.15}, "band_edges_from_the_vacuum_eV": {"r²SCAN+rVV10": {"highest_filled": -7.61, "lowest_empty": -4.33}, "HSE06-D3(BJ)": {"highest_filled": -8.11, "lowest_empty": -3.97}}, "dipole_e_Å": -0.08, "positions_Å": "Hf89 7.84 5.38 14.53; Hf101 5.31 10.67 14.94; O104 6.72 9.12 15.79; Hf107 6.25 8.61 17.74; Cl113 3.95 8.67 16.03; Br117 5.41 11.10 17.78; Br118 4.43 7.68 19.18; Br119 7.98 8.84 19.45; Br120 7.02 6.15 17.07"}, {"state": "HBr", "formula": "HBr", "bonded_neighbours_Å": {"H1": "Br2 1.42"}, "bader_charges_e": {"H1": 0.13, "Br2": -0.13}}, {"state": "HCl", "formula": "HCl", "bonded_neighbours_Å": {"H1": "Cl2 1.28"}, "bader_charges_e": {"H1": 0.29, "Cl2": -0.29}}, {"state": "the surface without its Hf atom and 4 Cl", "formula": "Hf₃₅O₆₀Cl₂₀", "other_starts_relaxed_by_dft_lie_higher_by_eV": [0.0, 0.34, 0.34, 0.5], "bonded_neighbours_Å": {"Cl115": "Hf94 2.48, Hf101 2.60", "O104": "Hf88 1.93, Hf101 1.98", "Hf101": "O104 1.98, O98 1.98, O77 2.00, O93 2.15, O87 2.29, Cl115 2.60", "Hf94": "O99 2.06, O85 2.11, O82 2.12, O93 2.16, O73 2.22, Cl115 2.48, Cl111 2.68", "Cl108": "Hf59 2.53, Hf89 2.55", "Cl109": "Hf95 2.54, Hf100 2.62", "Hf89": "O105 2.04, O80 2.05, O85 2.20, O83 2.25, O71 2.34, Cl114 2.38, Cl108 2.55", "Hf88": "O104 1.93, O84 2.08, O92 2.14, O79 2.20, O72 2.24, O87 2.26, Cl113 2.69"}, "gap_eV": {"r²SCAN+rVV10": 3.48, "HSE06-D3(BJ)": 4.45}, "dipole_e_Å": 0.34, "positions_Å": "Hf88 2.24 9.04 14.48; Hf89 7.80 5.41 14.71; Hf94 8.46 9.37 14.71; Hf101 5.12 10.62 14.81; O104 3.85 9.27 15.52; Cl108 5.81 6.82 13.96; Cl109 3.71 5.14 16.27; Cl115 6.57 9.03 16.29"}, {"state": "HfBr₄", "formula": "HfBr₄", "bonded_neighbours_Å": {"Hf1": "Br3 2.45, Br4 2.45, Br2 2.45, Br5 2.45"}, "bader_charges_e": {"Hf1": 2.22, "Br2": -0.56, "Br3": -0.56, "Br4": -0.56, "Br5": -0.56}, "homo_lumo_gap_eV": {"r²SCAN+rVV10": 5.02, "HSE06-D3(BJ)": 5.81}, "positions_Å": "Hf1 8.43 7.69 7.68; Br2 9.73 6.19 6.25; Br3 6.28 6.65 8.22; Br4 9.66 8.13 9.74; Br5 8.03 9.80 6.50"}, {"state": "HfCl₄", "formula": "HfCl₄", "bonded_neighbours_Å": {"Hf1": "Cl5 2.30, Cl4 2.30, Cl2 2.30, Cl3 2.30"}, "bader_charges_e": {"Hf1": 2.39, "Cl5": -0.6}}]}, "run_times": ["r²SCAN+rVV10 relaxation in our DFT code, with the learned potential PET-MAD choosing the steps, 30 runs (115 to 120 atoms): 49 to 252 s each on 16 vCPUs (AMD EPYC, AMD EPYC 9755, Intel Xeon).", "r²SCAN+rVV10 single point in our DFT code, with a search for lower electronic states, 30 runs (115 to 120 atoms): 109 to 1,338 s each on 16 vCPUs (AMD EPYC, AMD EPYC 9755, Intel Xeon).", "search for low forms with the learned potential PET-MAD and D3(BJ), 10 runs (115 to 120 atoms): 736 to 3,020 s each on 16 vCPUs (AMD EPYC, Intel Xeon).", "search for low forms with the learned potential PET-MAD and D3(BJ), 3 runs (115 to 120 atoms): 1,703 to 2,134 s each on 32 vCPUs (AMD EPYC, Intel Xeon).", "rev-vdW-DF2 single point in our DFT code, with a search for lower electronic states, 5 runs (115 to 120 atoms): 59 to 175 s each on 16 vCPUs (AMD EPYC, AMD EPYC 9755).", "RPBE single point in our DFT code, with a search for lower electronic states, 5 runs (115 to 120 atoms): 42 to 152 s each on 16 vCPUs (AMD EPYC, AMD EPYC 9755).", "HSE06-D3(BJ) single point in our DFT code, with a search for lower electronic states, 3 runs (120 atoms): 22 s each on one H100.", "ωB97M-V single point in our DFT code, with a search for lower electronic states, 3 runs (120 atoms): 64 to 77 s each on one H100.", "search for a molecule's low forms with the learned potential OrbMol-v2, 4 runs (2 to 5 atoms): 9 to 10 s each on 8 vCPUs (AMD EPYC, Intel Xeon).", "r²SCAN+rVV10 relaxation of a molecule in our DFT code, with the learned potential OrbMol-v2 choosing the steps, 4 runs (2 to 5 atoms): 13 to 27 s each on 16 vCPUs (AMD EPYC).", "r²SCAN+rVV10 single point of a molecule in our DFT code, with a search for lower electronic states, 4 runs (2 to 5 atoms): 36 to 78 s each on 8 vCPUs (AMD EPYC).", "rev-vdW-DF2 single point of a molecule in our DFT code, with a search for lower electronic states, 4 runs (2 to 5 atoms): 19 to 50 s each on 8 vCPUs (AMD EPYC, Intel Xeon).", "RPBE single point of a molecule in our DFT code, with a search for lower electronic states, 4 runs (2 to 5 atoms): 9 to 20 s each on 8 vCPUs (AMD EPYC, Intel Xeon).", "HSE06-D3(BJ) single point of a molecule in our DFT code, with a search for lower electronic states, 2 runs (2 atoms): 17 to 21 s each on 8 vCPUs (AMD EPYC).", "ωB97M-V single point of a molecule in our DFT code, with a search for lower electronic states, 2 runs (2 atoms): 59 to 60 s each on 8 vCPUs (AMD EPYC).", "HSE06-D3(BJ) single point in our DFT code, with a search for lower electronic states (115 atoms): 23 s on one H200.", "ωB97M-V single point in our DFT code, with a search for lower electronic states (115 atoms): 60 s on one H200.", "HSE06-D3(BJ) single point of a molecule in our DFT code, with a search for lower electronic states (5 atoms): 8 s on one H200.", "ωB97M-V single point of a molecule in our DFT code, with a search for lower electronic states, 2 runs (5 atoms): 15 to 16 s each on one H200.", "HSE06-D3(BJ) single point of a molecule in our DFT code, with a search for lower electronic states (5 atoms): 12 s on one H100.", "HSE06-D3(BJ) single point in our DFT code, with a search for lower electronic states (115 atoms): 547 s on 16 vCPUs (AMD EPYC).", "ωB97M-V single point in our DFT code, with a search for lower electronic states (115 atoms): 2,744 s on 16 vCPUs (AMD EPYC)."]}